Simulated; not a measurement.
{"formula": "MgB12C2", "space_group": "Imma", "property": "relaxed structure and formation energy", "method": {"name": "r²SCAN", "program": "dft", "known_error": "On alloys and other crystals with few anions or none in our tests, it missed measured formation enthalpies by 0.05 eV per atom and volumes by 1.5% on average."}, "notes": ["A learned potential took the relaxation's first steps, and DFT finished it. No distortion of lower symmetry was looked for, except any that an order of spins or orbitals brings, so the crystal may be unstable against one.", "The hull is built from a list of measured and predicted phases of these elements, in the same method. Most of those were relaxed by a learned potential and then loosely by DFT, which in a few left the potential's cell as it was.", "A label such as B1 counts that element's sites, in the structure's order.", "Our list of phases has no other structure of this formula, so none was compared.", "The gap in r²SCAN is typically 20 to 30% too narrow, by our tests."], "structure": {"cell": {"a": 5.603, "b": 9.802, "c": 7.915}, "sites": [["Mg", "4e", 0, 0.25, 0.1379], ["B", "8h", 0, 0.0936, 0.6814], ["B", "8h", 0, 0.1671, 0.4794], ["B", "16j", 0.1615, 0.064, 0.3396], ["B", "16j", 0.2396, 0.085, 0.948], ["C", "8h", 0, 0.1619, 0.871]], "relaxed_in": "r²SCAN", "before_relaxation": {"source": "a calculated one from the Materials Project", "space_group": "Imma", "cell": {"a": 5.604, "b": 9.807, "c": 7.918}, "sites": [["Mg", "4e", 0, 0.25, 0.1372], ["B", "8h", 0, 0.0937, 0.6814], ["B", "8h", 0, 0.1671, 0.4793], ["B", "16j", 0.1615, 0.064, 0.3395], ["B", "16j", 0.2396, 0.085, 0.948], ["C", "8h", 0, 0.1619, 0.8709]]}}, "values": {"formation_energy_eV_per_atom": -0.194, "energy_above_hull_meV_per_atom": 0, "cohesive_energy_eV_per_atom": 6.28, "band_gap_eV": 2.41, "gap_is_direct": false, "least_direct_gap_eV": 2.6, "density_g_per_cm3": 2.72, "volume_Å3_per_atom": 7.25, "magnetic_order": "none", "dimensions_of_bonding": 3, "is_polar": false, "nearest_neighbours_Å": {"B–B": 1.63, "B–C": 1.64, "Mg–C": 2.28}, "neighbours": {"Mg": "2 C at 2.28 Å (44° apart)", "B1": "1 C at 1.64 Å and 5 B (1 at 1.75, 2 at 1.78 and 2 at 1.80 Å)", "B2": "6 B (1 at 1.63, 3 at 1.75 and 2 at 1.76 Å)", "B3": "6 B at 1.73 to 1.81 Å", "B4": "1 C at 1.66 Å and 5 B (1 at 1.76, 3 at 1.78 and 1 at 1.86 Å)", "C": "3 B (1 at 1.64 and 2 at 1.66 Å), 1 C at 1.73 Å and 1 Mg at 2.28 Å"}, "shortest_distances_of_other_pairs_Å": {"Mg–Mg": 3.32}, "lowest_mixture_of_other_formulas": [{"formula": "Mg2B24C", "space_group": "P-4n2", "share_of_atoms": 0.562, "formation_energy_eV_per_atom": -0.157, "structure_is_from": "the Materials Project"}, {"formula": "B4C", "space_group": "Cm", "share_of_atoms": 0.312, "formation_energy_eV_per_atom": -0.127, "structure_is_from": "the Materials Project"}, {"formula": "MgB2C2", "space_group": "Cmce", "share_of_atoms": 0.125, "formation_energy_eV_per_atom": -0.226, "structure_is_from": "the Materials Project"}], "energy_above_that_mixture_meV_per_atom": -37}, "notes_on_the_results": {"notes": ["The formation energy is relative to hcp Mg, α-rhombohedral B and graphite.", "The relaxed crystal is itself among the listed phases, one from the Materials Project, and the Materials Project or the COD lists a sample in its space group.", "No moments survive from a start with parallel spins.", "The band gap is indirect, from a point near k = (0.06, 1, 0) to the zone-boundary point k = (0.5, 0, 0.5). The least direct gap lies at a point near k = (0.26, 0, 0). Here k is in the reciprocal axes of the conventional cell."]}, "run_times": {"relaxation_and_ground_state": ["r²SCAN single point (30 atoms, 45 k-points, spin-polarised): 15 s on 4 vCPUs (AMD EPYC).", "r²SCAN single point (30 atoms, 192 k-points): 3 s on 16 vCPUs (AMD EPYC).", "r²SCAN relaxation (30 atoms, 45 k-points, 7 steps): 9 s on 16 vCPUs (AMD EPYC).", "r²SCAN single point with band energies, 2 runs (30 atoms, 45 k-points): 3 s (bands at 30 k-points) and 8 s (bands at 71 k-points) on 16 vCPUs.", "r²SCAN single point with band energies (30 atoms, 45 k-points, bands at 20 k-points): 6 s on 4 vCPUs (AMD EPYC).", "Together these used 7.5 vCPU-minutes."]}}